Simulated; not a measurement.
{"formula": "Sc3SnC", "space_group": "Pm-3m", "property": "core-level binding energy in X-ray photoemission", "of": {"line": "C 1s"}, "method": {"name": "HSE06 without the valence electrons' spin–orbit coupling, with a core electron lifted to the Fermi level on one atom in a supercell of 40 atoms, and the valence electrons relaxed (ΔSCF)", "program": "dft", "known_error": "In our tests without moments, this calculation in HSE06 missed 25 measured lines of B to Ti by 0.45 eV on average, mostly on the low side."}, "notes": ["The energies are the calculation's own, with no measured line to set their scale. In the supercell, the DFT code's search for a lower state of the electrons was off. Satellites, vibrations and surfaces are left out."], "values": {"binding_energy_from_the_fermi_level_eV": 281.61, "counted_from": "the Fermi level"}, "structure": {"cell": {"a": 4.523}, "sites": [["Sc", "3c", 0, 0.5, 0.5], ["Sn", "1a", 0, 0, 0], ["C", "1b", 0.5, 0.5, 0.5]], "relaxed_in": "r²SCAN", "starting_structure": "a calculated one from the Materials Project"}, "ground_state": {"method": "r²SCAN", "program": "dft", "energy_above_hull_meV_per_atom": 0, "magnetic_order": "none"}, "notes_on_the_results": {"notes": ["The same calculation in plain r²SCAN gives 281.76 eV. Part of that difference is the core's own, and alike in all of the element's crystals.", "The energies include +0.06 eV, by which a finer search of the k-points moves their zero in the ground state's own functional."]}, "run_times": {"this_property": ["HSE06 single point (5 atoms, 256 k-points): 10 s on 16 vCPUs (AMD EPYC).", "HSE06 ΔSCF core-level binding energy from a ground state and a spin-polarised core-hole run (40 atoms, 32 k-points): 12 min on 32 vCPUs (AMD EPYC).", "r²SCAN single point (5 atoms, 256 k-points): 5 s on 4 vCPUs (AMD EPYC).", "r²SCAN ΔSCF core-level binding energy from a ground state and a spin-polarised core-hole run (40 atoms, 32 k-points): 44 s on 16 vCPUs (AMD EPYC).", "Together these used 6.5 vCPU-hours."]}}